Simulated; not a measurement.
{"formula": "NiCO3", "space_group": "Pna2_1", "property": "effective masses", "method": {"name": "r²SCAN+U without spin–orbit coupling or phonons, as the bare bands' conductivity masses, averaged over each edge's carriers at 300 K", "program": "The DFT code and BoltzTraP2 26.3.1"}, "notes": ["A carrier's mass is the harmonic mean over directions.", "The distance to the next band is the least at one k-point, among the states within 0.1 eV of the edge.", "The moments are held in their order, which a real crystal may have lost at 300 K. Another order, even of nearly the same energy, can halve or double a heavy mass.", "Values are capped at 50 mₑ. A heavier mass is only rough, and the interpolation's noise can make it far too light.", "These masses can depend strongly on the U, and with the same U two codes differed by a quarter in one of our tests. Real carriers in such a crystal may hop as small polarons, which are left out.", "The remaining notes are on the crystal's structure and ground state.", "In our tests on oxides of divalent Mn or Ni, the gap in r²SCAN with a U was mostly too narrow, by up to 1.8 eV.", "r²SCAN+U can choose the wrong magnetic order, or give one to a crystal that really has none."], "caution": "Some of these results are doubtful; see the notes after them.", "structure": {"cell": {"a": 6.095, "b": 4.194, "c": 7.822}, "sites": [["Ni", "4a", 0.0494, 0.1728, 0], ["C", "4a", 0.1916, 0.5959, 0.1892], ["O", "4a", 0.0758, 0.6943, 0.0627], ["O", "4a", 0.2047, 0.7458, 0.3312], ["O", "4a", 0.2105, 0.8237, 0.6718]], "relaxed_in": "r²SCAN+U (U = 2.4 eV on Ni)", "starting_structure": "a calculated one from the Alexandria database"}, "values": {"electron_mass_mₑ": 23, "electron_masses_by_direction_mₑ": {"along c": 12, "along a": 36, "along b": "over 50"}, "electron_density_of_states_mass_mₑ": 13, "effective_density_of_conduction_states_at_300_K_per_cm3": 1.2e+21, "distance_to_the_next_conduction_band_of_its_spin_eV": 0.0, "hole_mass_mₑ": 8.8, "hole_masses_by_direction_mₑ": {"along c": 4.0, "along b": 20, "along a": 25}, "hole_density_of_states_mass_mₑ": 9.4, "effective_density_of_valence_states_at_300_K_per_cm3": 7.2e+20, "distance_to_the_next_valence_band_of_its_spin_eV": 0.02}, "ground_state": {"method": "r²SCAN+U", "program": "dft", "energy_above_hull_meV_per_atom": 125, "magnetic_order": "antiferromagnetic"}, "notes_on_the_results": {"notes": ["Electrons: 11.9 mₑ along c, 36.3 along a and 59 along b, with a harmonic mean of 23.3. Their density-of-states mass, with all bands and valleys, is 13.0 mₑ. At the edge's own wavevector, the next band of its spin lies 0.11 eV higher. Among the states within 0.1 eV of the edge, that vertical distance falls to zero.", "The magnetic cell is twice as large as the crystal's primitive cell. That folds the bands, so the next band can be the same one, brought from another wavevector.", "The remaining notes are on the crystal's structure and ground state.", "The crystal lies 125 meV per atom above another structure of this formula, a measured one (COD 9007712) in space group R-3c."], "on_the_method": {"known_error": "We have no test on magnets or on bands as narrow as its electrons' and holes', whose masses depend strongly on the functional and the U, and whose real carriers often hop as small polarons."}}, "run_times": {"this_property": ["r²SCAN+U single point with band energies, 8 runs (40 atoms, 96 k-points, spin-polarised): from 23 s (bands at 1 k-point) to 5.6 min (bands at 160 k-points) on 16 vCPUs, summing to 27 min.", "BoltzTraP2, band interpolation and Boltzmann transport (40 atoms, 28 bands, 393 irreducible k-points): 8 s on 4 vCPUs (Intel Xeon).", "Together these used 7.3 vCPU-hours."]}}